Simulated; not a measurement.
{"formula": "LiScIn2Cl6", "space_group": "Fm-3m", "property": "effective masses", "method": {"name": "r²SCAN+rVV10 without spin–orbit coupling or phonons, as the bare bands' conductivity masses, averaged over each edge's carriers at 300 K", "program": "The DFT code and BoltzTraP2 26.3.1"}, "notes": ["The distance to the next band is the least at one k-point, among the states within 0.1 eV of the edge.", "The remaining notes are on the crystal's structure and ground state.", "The gap of a halide in r²SCAN+rVV10 is typically 25 to 35% too narrow, by our tests."], "caution": "Some of these results are doubtful; see the notes after them.", "structure": {"cell": {"a": 9.924}, "sites": [["Li", "4a", 0, 0, 0], ["Sc", "4b", 0.5, 0.5, 0.5], ["In", "8c", 0.25, 0.25, 0.25], ["Cl", "24e", 0.2515, 0, 0]], "relaxed_in": "r²SCAN+rVV10", "starting_structure": "a calculated one from the Open Quantum Materials Database"}, "values": {"electron_mass_mₑ": 3.3, "electron_density_of_states_mass_mₑ": 9.0, "effective_density_of_conduction_states_at_300_K_per_cm3": 6.8e+20, "conduction_bottom_at": "Γ", "distance_to_the_next_conduction_band_eV": 0.0, "hole_mass_mₑ": 0.9, "hole_density_of_states_mass_mₑ": 2.2, "effective_density_of_valence_states_at_300_K_per_cm3": 8.2e+19, "valence_top_at": "X", "distance_to_the_next_valence_band_eV": 0.22}, "ground_state": {"method": "r²SCAN+rVV10", "program": "dft", "energy_above_hull_meV_per_atom": 5, "magnetic_order": "none"}, "notes_on_the_results": {"notes": ["Three bands meet at the conduction bottom, to within 5 meV.", "HSE06 puts the conduction bottom at L, so the electrons' masses may differ from these.", "The remaining notes are on the crystal's structure and ground state.", "The crystal lies 5 meV per atom above another structure of this formula, one from Alexandria in space group P2_1/c."], "on_the_method": {"known_error": "We have no test on bands as narrow as its electrons', whose masses depend strongly on the functional, and whose real carriers often hop as small polarons, while in our tests the holes' masses of nine semiconductors were 13% off HSE06's."}}, "run_times": {"this_property": ["r²SCAN+rVV10 single point with band energies, 2 runs (10 atoms, 4×4×4 k-mesh): 6 s (bands at 16 k-points) and 8 s (bands at 23 k-points) on 4 vCPUs.", "r²SCAN+rVV10 single point with band energies, 4 runs (10 atoms, 4×4×4 k-mesh): from 4 s (bands at 160 k-points) to 10 s (bands at 320 k-points) on 16 vCPUs (AMD EPYC), summing to 30 s.", "BoltzTraP2, band interpolation and Boltzmann transport (10 atoms, 6 bands, 255 irreducible k-points): 8 s on 4 vCPUs (Intel Xeon).", "Together these used 9.5 vCPU-minutes."]}}